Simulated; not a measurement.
{"formula": "Na3Ca3AlSb4", "space_group": "P6_3mc", "property": "lattice thermal conductivity", "of": {"temperature_K": 600}, "method": {"name": "the phonons' Boltzmann equation with three-phonon, four-phonon and isotope scattering, and wave-like tunnelling between branches, on forces from r²SCAN+rVV10", "program": "The DFT code, phono3py 4.13 and FourPhonon 1.3, with our own scripts for the force constants", "known_error": "In our tests near 300 K, some in PBEsol, crystals that were too anharmonic for this method or had imaginary modes came out at 0.3 to 4 times the measured value."}, "notes": ["An element's sites are numbered in the order in which the structure lists them.", "Wavevectors q are in the reciprocal axes of the conventional cell.", "The values leave out spin–orbit coupling.", "The remaining notes are on the crystal's structure and ground state.", "Without spin–orbit coupling, a narrow gap in r²SCAN+rVV10 of a compound of Sb, Te, Hg or Tl can be too wide as well as too narrow."], "caution": "Some of these results are doubtful; see the notes after them.", "values": {"conductivity_W_per_m_K": null}, "structure": {"cell": {"a": 9.974, "c": 7.578}, "sites": [["Na", "6c", 0.1409, 0.8591, 0], ["Ca", "6c", 0.4791, 0.5209, 0.3227], ["Al", "2b", "1/3", "2/3", 0.6973], ["Sb", "2b", "1/3", "2/3", 0.0556], ["Sb", "6c", 0.1874, 0.8126, 0.5913]], "relaxed_in": "r²SCAN+rVV10", "starting_structure": "a measured one from the Crystallography Open Database"}, "ground_state": {"method": "r²SCAN+rVV10", "program": "dft", "energy_above_hull_meV_per_atom": 0, "magnetic_order": "none"}, "notes_on_the_results": {"notes": ["The conductivity isn't settled, since in displacements as large as thermal motion's at 600 K the cubic forces are 30.6% of the harmonic ones, and we trust force constants of the lattice at rest only up to 30%. The fitted force constants give no imaginary phonon.", "Its phonons' widths are on average 9.3% of their frequencies, where we trust this perturbation theory only up to 8%. The solution itself came to 0.56 W/(m K), as a mean over directions. That and the figures below may be far off, and count as no values. In our tests, crystals that were too anharmonic mostly came out at 0.4 to 0.9 times their measured conductivities, but CuI at 4 times. The force constants were fitted to the forces in 64 randomly displaced supercells, with Born charges found by perturbation theory with r²SCAN.", "By direction, the solution came to 0.55 W/(m K) in the plane of a and b, and 0.58 along c.", "The heat capacity is 1.38 MJ/(m³ K). In displacements as large as classical thermal motion's, the cubic forces are 31% of the harmonic ones. The strongest bonds set that figure, which says little of a loosely held atom. Over all the modes, most of which carry little heat, the phonons' widths are on average 9.3% of their frequencies. Four-phonon collisions make 15% of the scattering of those that carry the heat.", "Half of the heat is carried by phonons below 27 cm⁻¹, and nine tenths below 79, in a spectrum that reaches 324 and whose widest gap runs from 271 to 309. Half is carried by free paths of over 15 nm, in modes that hold 0.32% of the heat capacity. Half is carried by phonons that are faster than 2.0 km/s, and half by those that live longer than 6.0 ps. These medians follow whichever modes still carry the heat, so more scattering can raise them.", "By frequency, in steps of 20 cm⁻¹ from zero, the shares of the heat are 26, 47, 12, 5, 2, 1, 2 and 2%, with 3% above 160. By branch, counted from the lowest at each wavevector, the first 6 carry 23, 26, 30, 2, 2 and 1%, and the other 60 together 16%.", "These are the 8 modes with the largest shares of the heat on this mesh of 343 wavevectors, each with its number of equivalent wavevectors, its frequency, speed and lifetime, and their joint share: branch 3 at q = (1/7, 0, 0), ×6, 23 cm⁻¹, 4.0 km/s, 11 ps, 8.8%; branch 2 at q = (1/7, 0, 1/7), ×12, 20 cm⁻¹, 2.2 km/s, 16 ps, 7.9%; branch 3 at q = (1/7, 0, 1/7), ×12, 31 cm⁻¹, 3.4 km/s, 6.2 ps, 7.2%; branch 3 at q = (0, 0, 1/7), ×2, 25 cm⁻¹, 3.8 km/s, 20 ps, 6.5%; branch 1 at q = (1/7, 0, 0), ×6, 12 cm⁻¹, 2.0 km/s, 27 ps, 5.8%; branch 1 at q = (1/7, 0, 1/7), ×12, 18 cm⁻¹, 2.0 km/s, 8.9 ps, 3.8%; branch 2 at q = (1/7, 0, 0), ×6, 13 cm⁻¹, 2.2 km/s, 13 ps, 3.4%; branch 1 at q = (1/7, 1/7, 1/7), ×12, 25 cm⁻¹, 1.9 km/s, 7.7 ps, 2.3%. The modes nearest Γ also stand for the longer waves that the mesh misses, so their shares, and those of the lowest frequencies, depend on the mesh. The four-phonon rates are sampled at random, so the lifetime and share of a mode that is scattered mostly that way can be far off.", "It would be 12% higher without four-phonon scattering, the same with one isotope of each element, and the same by relaxation times. Tunnelling between modes gives 37% of it, or 0.20 W/(m K), which is left out of the shares of the heat above. Our own correction for the longest sound waves, which phono3py's mesh samples poorly, gives 12% of the conductivity. In grains of 100 nm, whose walls scatter every phonon, it is 0.49 W/(m K), or 87% as much. That includes 0.20 W/(m K) of tunnelling, which was calculated again with the walls' scattering added to the modes' widths. Of the heat in those grains, tunnelling aside, half is carried below 31 cm⁻¹ and nine tenths below 95, and the lowest three branches carry 74%. Tunnelling isn't calculated again for the mean values without four-phonon scattering and with one isotope of each element, but is held at 0.20 W/(m K).", "By the fitted force constants, the lowest optical mode at Γ is 56 cm⁻¹, moving the atoms mostly perpendicular to c, with 75% of its kinetic energy on Sb (56% on Sb1 and 19% on Sb2) and 15% on Ca; and the lowest mode of the waves that double the cell, at M, is 32 cm⁻¹, moving the atoms mostly along c, with 68% of its kinetic energy on Sb (51% on Sb2 and 18% on Sb1), 16% on Ca and 12% on Na. Under 40 cm⁻¹ the fit can be off by tens of cm⁻¹, and can hide a weak instability. A mode can be low because its atoms are heavy, so these shares needn't show which atom is held most loosely.", "At 600 K its phonons are strongly damped. Heat then also shifts their frequencies, which is left out, and can change the value by a third or more.", "A separate calculation of its harmonic spectrum, by frozen waves, found no imaginary mode at its own wavevectors."]}, "run_times": {"this_property": ["Drawing of randomly displaced supercells: 2 s on 4 vCPUs (AMD EPYC).", "r²SCAN+rVV10 single point, 68 runs: from 10 s (66 atoms, 4 k-points) to 74 s (110 atoms, 4 k-points) on 16 vCPUs, summing to 30 min.", "r²SCAN DFPT permittivity and Born charges with their ground state (22 atoms, 80 k-points, 252-point k-mesh for the density and further k-points of its own for the field's response): 2.2 min on 16 vCPUs (AMD EPYC).", "phono3py and FourPhonon, phonon Boltzmann transport with three-phonon scattering and randomly sampled four-phonon processes, after a fit of force constants to given forces (22 atoms, 343 three-phonon q-points): 2.6 min on 16 vCPUs (AMD EPYC).", "Together these used 9.3 vCPU-hours."]}}